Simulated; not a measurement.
{"series": "Al(N(CH3)2)3Cl* → Al(N(CH3)2)2Cl* + N(CH3)2*, on the clean faces of conductors", "what_changes": "the face", "about": "These values are gathered from the members' own records, and the series may have further members that aren't given here. A pair of members is compared in the methods that have both. The methods disagree on it if two put it in opposite orders, each by more than any stated margin, and it's otherwise too close to tell if one is within that margin. Signs are counted likewise. A percentage is null where the mean size is within the margin. Agreement between methods doesn't show that they're right.", "quantities": [{"quantity": "the reaction's energy, in eV", "methods_and_checks": ["Plane-wave PAW DFT. rev-vdW-DF2 made the structures and vibrations, from starts that learned potentials proposed, and r²SCAN+rVV10, optB88-vdW and RPBE are single points on those structures. optB88-vdW is close kin to rev-vdW-DF2, so their agreement shows little, and RPBE has no dispersion, so it binds large fragments too weakly. A star marks what is adsorbed. Each fragment is alone in its cell on a clean face, where a film that grows is crowded and rough. Energies are electronic, with no zero-point energy unless they say so. Against 9 binding energies of H, O and small molecules on Ru, Rh and Ir, derived from measurements, the mean absolute error was 0.33 eV (29% of the mean size) in rev-vdW-DF2, 0.49 (43%) in r²SCAN+rVV10, 0.33 (29%) in optB88-vdW and 0.29 (25%) in RPBE. In rev-vdW-DF2, all of them were too strong. RPBE's error is mostly that of NH₃ and two alkanes, which it binds too weakly or not at all. In rev-vdW-DF2, 7 differences between them of over 0.2 eV (0.61 on average) were 25% off, and 100% had the right sign. So rev-vdW-DF2 missed our pass mark (0.2 eV and 25%, with differences under 50% off and 85% right in sign). Trends between faces are barely tested. No measured case had a halogen, a precursor or a large ligand, or was on Mo or a compound. In all 26 whole reactions that were checked against tabulated enthalpies (of metal halides, carbonyls and RuO₄), all four methods put the way from the gaseous precursor to the film too far uphill, by a mean 1.6 to 1.9 eV a molecule (47% to 57% of the mean size). Their spread doesn't show this error, and how it's shared among the steps is unknown."], "members": [{"member": "Al₃Sc(111)", "rev-vdW-DF2": -0.04, "r²SCAN+rVV10": -0.05, "optB88-vdW": 0.03, "RPBE": -0.3}, {"member": "Al₃Ta(110)", "rev-vdW-DF2": -1.0, "r²SCAN+rVV10": -1.05, "optB88-vdW": -0.92, "RPBE": -1.22}, {"member": "Al₃Ti(110)", "rev-vdW-DF2": -0.91, "r²SCAN+rVV10": -0.99, "optB88-vdW": -0.81, "RPBE": -1.1}, {"member": "CoAl(110)", "rev-vdW-DF2": -0.68, "r²SCAN+rVV10": -0.52, "optB88-vdW": -0.69, "RPBE": -0.99}, {"member": "D0₂₃-ZrAl₃(110)", "rev-vdW-DF2": -1.22, "r²SCAN+rVV10": -1.27, "optB88-vdW": -1.11, "RPBE": -1.41}, {"member": "IrAl(110)", "rev-vdW-DF2": -0.53, "r²SCAN+rVV10": -0.49, "optB88-vdW": -0.51, "RPBE": -0.84}, {"member": "NiAl(100)", "rev-vdW-DF2": -0.75, "r²SCAN+rVV10": -0.72, "optB88-vdW": -0.72, "RPBE": -0.97}, {"member": "NiAl(110)", "rev-vdW-DF2": -0.5, "r²SCAN+rVV10": -0.57, "optB88-vdW": -0.47, "RPBE": -0.68}, {"member": "Ni₂Al₃(10-11)", "rev-vdW-DF2": -0.97, "r²SCAN+rVV10": -0.93, "optB88-vdW": -0.96, "RPBE": -1.36}, {"member": "RhAl(110)", "rev-vdW-DF2": -0.44, "r²SCAN+rVV10": -0.34, "optB88-vdW": -0.44, "RPBE": -0.8}, {"member": "RuAl(100)", "rev-vdW-DF2": -0.11, "r²SCAN+rVV10": -0.02, "optB88-vdW": -0.09, "RPBE": -0.41}, {"member": "RuAl(110)", "rev-vdW-DF2": -0.45, "r²SCAN+rVV10": -0.47, "optB88-vdW": -0.39, "RPBE": -0.72}, {"member": "γ-TiAl(110)", "rev-vdW-DF2": -0.56, "r²SCAN+rVV10": -0.56, "optB88-vdW": -0.46, "RPBE": -0.68}, {"member": "η₂-CuAl(001)", "rev-vdW-DF2": -0.24, "r²SCAN+rVV10": 0.05, "optB88-vdW": -0.29, "RPBE": -0.5}, {"member": "θ-CuAl₂(001)", "rev-vdW-DF2": -0.09, "r²SCAN+rVV10": -0.27, "optB88-vdW": -0.04, "RPBE": -0.34}, {"member": "θ-CuAl₂(101)", "note": "Al(N(CH3)2)3Cl* moves an atom of the slab by 0.77 Å, so it doesn't simply lie on the face as that was cut.", "rev-vdW-DF2": -0.54, "r²SCAN+rVV10": -0.73, "optB88-vdW": -0.5, "RPBE": -0.73}], "agreement": {"margin": 0.05, "all methods but RPBE": {"on_each_member's_sign": {"agree": 12, "disagree": 0, "too_close_to_tell": 4}, "on_each_pair's_order": {"agree": 94, "disagree": 5, "too_close_to_tell": 21}}, "all methods": {"on_each_member's_sign": {"agree": 12, "disagree": 0, "too_close_to_tell": 4}, "on_each_pair's_order": {"agree": 89, "disagree": 14, "too_close_to_tell": 17}}, "r²SCAN+rVV10 against rev-vdW-DF2": {"on_each_member's_sign": {"agree": 13, "disagree": 0, "too_close_to_tell": 3}, "on_each_pair's_order": {"agree": 97, "disagree": 5, "too_close_to_tell": 18}, "mean_difference": 0.00625, "mean_absolute_difference_as_percent_of_the_mean_size": 15.5, "mean_absolute_difference_in_changes_between_members_as_percent_of_their_mean_size": 33.5}, "optB88-vdW against rev-vdW-DF2": {"on_each_member's_sign": {"agree": 14, "disagree": 0, "too_close_to_tell": 2}, "on_each_pair's_order": {"agree": 106, "disagree": 0, "too_close_to_tell": 14}, "mean_difference": 0.0413, "mean_absolute_difference_as_percent_of_the_mean_size": 8.6, "mean_absolute_difference_in_changes_between_members_as_percent_of_their_mean_size": 12.7}, "RPBE against rev-vdW-DF2": {"on_each_member's_sign": {"agree": 15, "disagree": 0, "too_close_to_tell": 1}, "on_each_pair's_order": {"agree": 101, "disagree": 3, "too_close_to_tell": 16}, "mean_difference": -0.251, "mean_absolute_difference_as_percent_of_the_mean_size": 44.5, "mean_absolute_difference_in_changes_between_members_as_percent_of_their_mean_size": 20.5}}}, {"quantity": "the barrier, as the rise from the reactants to the highest of them, the top and the products, in eV", "methods_and_checks": ["Plane-wave PAW DFT. rev-vdW-DF2 made the structures and vibrations, from starts that learned potentials proposed, and r²SCAN+rVV10, optB88-vdW and RPBE are single points on those structures. optB88-vdW is close kin to rev-vdW-DF2, so their agreement shows little, and RPBE has no dispersion, so it binds large fragments too weakly. A star marks what is adsorbed. Each fragment is alone in its cell on a clean face, where a film that grows is crowded and rough. Energies are electronic, with no zero-point energy unless they say so. Against 15 barriers of small molecules on Ru, Rh, Ir and NiAl, derived from measurements (three are those of functionals that match molecular beams, one of them RPBE), the mean absolute error was 0.41 eV (46% of the mean size) in rev-vdW-DF2, 0.50 (55%) in r²SCAN+rVV10, 0.35 (39%) in optB88-vdW and 0.16 (18%) in RPBE. On average rev-vdW-DF2 put the 7 from the gas 0.56 eV (77%) too low, the 5 splittings on the surface 0.29 eV (31%) too low and the 3 recombinations 0.28 eV (22%) too high. In rev-vdW-DF2, 29 differences between them of over 0.2 eV (0.87 on average) were 58% off, and 86% had the right sign. So rev-vdW-DF2 missed our pass mark (0.2 eV and 25%, with differences under 50% off and 85% right in sign). RPBE met it. Trends between faces are barely tested. No measured case had a halogen, a precursor or a large ligand, or was on Mo or a silicide. In all 26 whole reactions that were checked against tabulated enthalpies (of metal halides, carbonyls and RuO₄), all four methods put the way from the gaseous precursor to the film too far uphill, by a mean 1.6 to 1.9 eV a molecule (47% to 57% of the mean size). Their spread doesn't show this error, and how it's shared among the steps is unknown."], "members": [{"member": "Al₃Sc(111)", "rev-vdW-DF2": 0.63, "r²SCAN+rVV10": 0.61, "optB88-vdW": 0.73, "RPBE": 0.68}, {"member": "Al₃Ta(110)", "rev-vdW-DF2": 0.3, "r²SCAN+rVV10": 0.31, "optB88-vdW": 0.34, "RPBE": 0.29}, {"member": "Al₃Ti(110)", "rev-vdW-DF2": 0.46, "r²SCAN+rVV10": 0.49, "optB88-vdW": 0.51, "RPBE": 0.44}, {"member": "CoAl(110)", "note": "The top had the program's warning on its electronic state: unconfirmed nonmagnetic state.", "rev-vdW-DF2": 0.4, "r²SCAN+rVV10": 0.28, "optB88-vdW": 0.52, "RPBE": 0.52}, {"member": "D0₂₃-ZrAl₃(110)", "rev-vdW-DF2": 0.34, "r²SCAN+rVV10": 0.41, "optB88-vdW": 0.38, "RPBE": 0.34}, {"member": "IrAl(110)", "note": "The reactants are still whole on both sides of this saddle, so it only changes how they're bound.", "rev-vdW-DF2": 0.59, "r²SCAN+rVV10": 0.73, "optB88-vdW": 0.54, "RPBE": 0.5}, {"member": "NiAl(100)", "rev-vdW-DF2": 0.69, "r²SCAN+rVV10": 0.74, "optB88-vdW": 0.73, "RPBE": 0.7}, {"member": "NiAl(110)", "rev-vdW-DF2": 0.19, "r²SCAN+rVV10": 0.16, "optB88-vdW": 0.22, "RPBE": 0.2}, {"member": "Ni₂Al₃(10-11)", "rev-vdW-DF2": 0.57, "r²SCAN+rVV10": 0.61, "optB88-vdW": 0.61, "RPBE": 0.53}, {"member": "RhAl(110)", "rev-vdW-DF2": 0.71, "r²SCAN+rVV10": 0.7, "optB88-vdW": 0.77, "RPBE": 0.81}, {"member": "RuAl(100)", "rev-vdW-DF2": 0.62, "r²SCAN+rVV10": 0.7, "optB88-vdW": 0.62, "RPBE": 0.61}, {"member": "RuAl(110)", "rev-vdW-DF2": 0.36, "r²SCAN+rVV10": 0.35, "optB88-vdW": 0.45, "RPBE": 0.34}, {"member": "γ-TiAl(110)", "rev-vdW-DF2": 0.59, "r²SCAN+rVV10": 0.63, "optB88-vdW": 0.63, "RPBE": 0.57}, {"member": "η₂-CuAl(001)", "note": "The reactants are still whole on both sides of this saddle, so it only changes how they're bound.", "rev-vdW-DF2": 0.83, "r²SCAN+rVV10": 0.98, "optB88-vdW": 0.83, "RPBE": 0.73}, {"member": "θ-CuAl₂(001)", "rev-vdW-DF2": 0.55, "r²SCAN+rVV10": 0.61, "optB88-vdW": 0.55, "RPBE": 0.51}, {"member": "θ-CuAl₂(101)", "note": "Al(N(CH3)2)3Cl* moves an atom of the slab by 0.77 Å, so it doesn't simply lie on the face as that was cut. The top moves an atom of the slab by 0.85 Å, so it doesn't simply lie on the face as that was cut. ", "rev-vdW-DF2": 0.15, "r²SCAN+rVV10": 0.15, "optB88-vdW": 0.14, "RPBE": 0.09}], "agreement": {"margin": 0.05, "all methods but RPBE": {"on_each_member's_sign": {"agree": 16, "disagree": 0}, "on_each_pair's_order": {"agree": 87, "disagree": 7, "too_close_to_tell": 26}}, "all methods": {"on_each_member's_sign": {"agree": 16, "disagree": 0}, "on_each_pair's_order": {"agree": 82, "disagree": 9, "too_close_to_tell": 29}}, "r²SCAN+rVV10 against rev-vdW-DF2": {"on_each_member's_sign": {"agree": 16, "disagree": 0}, "on_each_pair's_order": {"agree": 94, "disagree": 1, "too_close_to_tell": 25}, "mean_difference": 0.03, "mean_absolute_difference_as_percent_of_the_mean_size": 10.8, "mean_absolute_difference_in_changes_between_members_as_percent_of_their_mean_size": 33.0}, "optB88-vdW against rev-vdW-DF2": {"on_each_member's_sign": {"agree": 16, "disagree": 0}, "on_each_pair's_order": {"agree": 96, "disagree": 0, "too_close_to_tell": 24}, "mean_difference": 0.0369, "mean_absolute_difference_as_percent_of_the_mean_size": 8.9, "mean_absolute_difference_in_changes_between_members_as_percent_of_their_mean_size": 21.9}, "RPBE against rev-vdW-DF2": {"on_each_member's_sign": {"agree": 16, "disagree": 0}, "on_each_pair's_order": {"agree": 93, "disagree": 2, "too_close_to_tell": 25}, "mean_difference": -0.0075, "mean_absolute_difference_as_percent_of_the_mean_size": 8.8, "mean_absolute_difference_in_changes_between_members_as_percent_of_their_mean_size": 29.3}}}]}